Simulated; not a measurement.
{"formula": "Ca5ZnO6", "space_group": "C2/m", "property": "point defect", "of": {"defect": "N on O's site", "site": ["O", "8j", 0.2444, 0.3381, 0.7465]}, "method": {"name": "r²SCAN supercell at one k-point, searched from several starting structures in PBEsol, relaxed in VASP, given its energies by single points in our DFT code, corrected for its size, and set against HSE06's band edges", "program": "VASP 6.6.1 for the supercells' structures, with our DFT code for their energies, our DFT code for the band edges and the permittivity, and pydefect 0.10.1 for the correction", "known_error": "Twenty-four acceptors' levels were 0.26 eV from measured ones on average, and mostly too deep; formation energies were 0.5 eV off for Schottky and Frenkel pairs, nearly all in halides, and a like calculation of neutral oxygen vacancies was 0.8 eV off. All those tests but the oxygen vacancies' had VASP's energies for the supercells, and not our DFT code's. The cells weren't relaxed again in our DFT code, which would usually change the energies only slightly. A capture's relaxation and emission peak are more sensitive to that."}, "notes": ["No charge more positive than +3 was calculated, though it may reach one, so a level may be missing, and the formation energy too high. Only the nearest neighbours are listed, so longer bonds may be left out. HSE06 often makes so wide a gap too narrow, by a few tenths of an eV or, in the widest, by over 2 eV, so levels may lie further from one edge or both than is given, and one just inside the true gap may be missed. The edges' error also passes into the formation energies of charged states, and of those with a shallow or localised carrier.", "The remaining notes are on the crystal's structure and ground state.", "The gap in r²SCAN is typically 20 to 30% too narrow, by our tests."], "caution": "Some of these results are doubtful; see the notes after them.", "values": {"host_band_gap_eV": 5.14, "stable_charges": null, "transition_levels": [{"charges": "+3/+2", "above_valence_band_eV": null, "below_conduction_band_eV": null}, {"charges": "+2/0", "above_valence_band_eV": null, "below_conduction_band_eV": null}, {"charges": "0/-1", "above_valence_band_eV": 2.17, "below_conduction_band_eV": 2.98}], "formation_energy_with_fermi_level_at_valence_band_top_eV": {"+3": null, "+2": null, "+1": null, "0": 3.26, "-1": 5.43}, "formation_energy_with_fermi_level_in_mid_gap_eV": 2.86, "growth_for_these_energies": {"favours_the_defect": "most", "chemical_potentials_from_elements_at_0_K_eV": {"N": -1.03, "O": -3.27}, "in_equilibrium_with": ["the phases into which the crystal would decompose, in its place", "N₂ gas at 1000 K and 1 bar", "elemental Zn", "solid ZnO from the Materials Project"]}, "unpaired_electrons": {"+3": null, "+2": null, "0": 1, "-1": 0}, "capture_of_a_carrier": {"charge_before": 0, "captures": "electron", "zero_phonon_line_eV": 2.98, "relaxation_energy_eV": 1.05, "mean_phonon_energy_meV": 52, "huang_rhys_factor": 20.4, "classical_barrier_to_nonradiative_capture_eV": 0.88, "emission_peak_if_radiative_eV": 1.92, "emission_width_at_300_K_eV": 0.63}}, "structure": {"cell": {"a": 5.769, "b": 10.009, "c": 5.758, "beta": 109.37}, "sites": [["Ca", "2a", 0, 0, 0], ["Ca", "4g", 0, 0.3361, 0], ["Ca", "4h", 0, 0.1672, 0.5], ["Zn", "2d", 0, 0.5, 0.5], ["O", "4i", 0.2589, 0, 0.7417], ["O", "8j", 0.2444, 0.3381, 0.7465]], "relaxed_in": "r²SCAN", "starting_structure": "a calculated one from the Alexandria database"}, "ground_state": {"method": "r²SCAN", "program": "our DFT code", "energy_above_hull_meV_per_atom": 58, "magnetic_order": "none"}, "notes_on_the_results": {"notes": ["Charges from +3 to −1 were calculated, in a supercell of 72 atoms whose images lie 10.0 Å apart. There, at one mean-value k-point, away from Γ, VASP relaxed 22 defect structures with PBEsol, and then, with r²SCAN, the best at each charge that the defect held. A relaxation stops, often at its first step in the second functional, once it is predicted to gain under 4 meV more in the first or 8 meV in the second, and that gain is counted. One that runs out of steps may have up to 50 meV left. The size correction (after Kumagai and Oba) uses a static permittivity of 27 to 72 by axis. Of two sites it is on the one that is lowest at a charge of −1, by 0.01 eV in PBEsol. Its other charges were started only there, and on another site its levels may differ.", "Aligned by the mean electrostatic potential, HSE06's valence-band top lies 0.73 eV below r²SCAN's, and its conduction-band bottom 0.24 eV above r²SCAN's, whose gap is 4.17 eV with the supercell's settings. Unless it is said below, a deep level stays put while those edges move, so its depth changes by that edge's shift.", "The formation energies and levels are from single points in our DFT code with r²SCAN, at the same k-point, on the structures that VASP relaxed: the perfect cell's and the defect's at charges of +3, +2, +1, 0 and −1. The elements' energies are our DFT code's too, as the chemical potentials are. The structures, the spins, the orbitals that decide which states count and the relaxation that follows a capture are VASP's. So are r²SCAN's own gap and band edges above, and the energy by which the perfect crystal traps a carrier, which therefore compares only roughly with the energies here.", "At a charge of −1, it has 1 Zn at 1.96 Å and 5 Ca at 2.35 to 2.38 Å, where O had 1 Zn at 2.30 Å and 5 Ca at 2.34 to 2.43 Å. At a charge of 0, with one unpaired electron and 82% of the atoms' spin on one N, it has 1 Zn at 2.07 Å and 5 Ca at 2.41 to 2.57 Å, where O had 1 Zn at 2.30 Å and 5 Ca at 2.34 to 2.43 Å. At a charge of +2, with one unpaired electron and 66% of the atoms' spin on one N, it has 1 O at 1.41 Å, 1 Zn at 1.92 Å and 1 Ca at 2.32 Å, where O had 1 Zn at 2.30 Å and 5 Ca at 2.34 to 2.43 Å (of which 4 Ca are now 2.87 to 4.22 Å away), and lies 1.8 Å off the site. At a charge of +3, it has 2 O at 1.51 Å and 1 Zn at 1.94 Å, where O had 1 Zn at 2.30 Å and 5 Ca at 2.34 to 2.43 Å (of which 5 Ca are now 2.55 to 4.40 Å away), and lies 1.9 Å off the site, and one Zn atom has moved 0.7 Å away from the defect's site.", "These energies put the crystal 58 meV per atom above its competing phases of other formulas, so it is taken as level with them, which narrows the chemical potentials' range or fixes them.", "At a charge of 0 the defect can capture an electron from the conduction-band bottom, which frees 2.98 eV. The atoms then move, by 2.4 amu^½ Å in mass-weighted distance, and give 1.05 eV to phonons, so the emission peaks at 1.92 eV. Of that relaxation, 0.47 eV is the correction for the cell's size, mostly for the ions' polarisation beyond it. The motion and its forces are only those within the cell. By the forces that set off that motion, the phonons' mean energy is 52 meV, and so the Huang–Rhys factor is 20. That makes the band 0.55 eV wide at half its height in the cold, and 0.63 eV at 300 K. The two states' parabolas cross 0.88 eV up, which is the classical barrier to capture without light. Any error in HSE06's gap passes into these energies. Stiff modes rule the phonons' mean energy, so the Huang–Rhys factor is a lower bound. The electron is taken from its band's edge, though by this method it first traps itself in this crystal, by 0.45 eV, which would lower the zero-phonon line by as much. In our tests in GaN, this method's emission peaks were 0.15 to 0.9 eV too low.", "N₂ and O₂ are taken as no richer than at 1000 K and 1 bar, and all else is at 0 K. With the Fermi level near enough to the valence-band top its energy is below zero, so it would form until it had pushed the Fermi level back. No growth is in equilibrium with so unstable a crystal. Its own atoms' chemical potentials are on average 0.06 eV higher than those that are used, and one element's may be many times that, which would shift the formation energies, but not the levels.", "With two or more holes, this defect may have a lower structure than the search found, since the atoms around it can then bond or move in more ways than were tried. So the values that this is likeliest to change aren't given, and the others are for the structures that were found."]}, "run_times": {"this_property": ["Our DFT code, r²SCAN single point, 7 runs: from 4 s (12 atoms, 4×4×4 k-mesh) to 3.8 min (72 atoms, 1 k-point, spin-polarised, charged cell) on 4 vCPUs, summing to 12 min.", "Our DFT code, HSE06 single point with band energies (12 atoms, 36 k-points, bands at 4 k-points): 48 s on 16 vCPUs (AMD EPYC).", "Our DFT code, r²SCAN single point with band energies (12 atoms, 5×5×5 k-mesh, bands at 4 k-points): 12 s on 4 vCPUs (AMD EPYC).", "Our DFT code, r²SCAN DFPT Γ-point phonons, permittivity and Born charges with their ground state (12 atoms, 4×4×4 k-mesh, further k-points of its own for the field's response): 31 s on 16 vCPUs (AMD EPYC).", "pydefect, finite-size charge corrections, 25 runs: 2 to 3 s each on 4 vCPUs, summing to 59 s.", "Its runs, timed or not, include those on the perfect crystal, and any on an element, but not those behind its hull of competing phases."]}}